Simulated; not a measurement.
{"formula": "VNi4Ga", "space_group": "C2/m", "property": "optical response and colour of a metal", "method": {"name": "r²SCAN", "program": "dft", "known_error": "In our tests on 21 metals, its reflectance near 633 nm missed the measured one by 4 percentage points in the median, but by 19 to 28 in copper, TiN and AuAl₂, and in an earlier test by 38 in VN."}, "notes": ["The spectrum is that of independent particles, without local fields or spin–orbit coupling. The free electrons' damping isn't calculated, but taken as 0.1 eV. The transitions between bands are smeared by 0.1 eV, and their lifetimes, which would smooth peaks and dips, are left out.", "A reflectance is a flat surface's at normal incidence, and the colour is that of its mirror reflection in daylight. They and ε are means over polarisations. The film is free-standing and has that mean ε, and the sunlight is AM1.5G. The sphere is far smaller than the wavelength, and a value for a range is a mean over photon energy.", "The lowest plasmon is taken as the first energy at which ε₁ rises through zero with an ε₂ under 2, or under 5 if that zero is sharp. The strongest peak of energy loss can lie far higher. Over 8 eV ε₁ often grazes zero, so the plasmon can be many eV wide, and another zero could have counted. Its energy hasn't been tested against measurement."], "values": {"unscreened_plasma_energy_of_free_electrons_eV": 3.39, "least_unscreened_plasma_energy_over_polarisations_eV": 2.55, "polarisation_of_plasmon_and_onset": "in the direction in which the crystal conducts best", "lowest_plasmon_eV": 15.38, "interband_onset_eV": null, "reflectance_percent": {"450 nm": 63, "550 nm": 67, "633 nm": 63, "650 nm": 62}, "permittivity_at_633_nm": {"ε1": 5.3, "ε2": 41}, "interband_ε2": {"0.5 eV": 82, "0.75 eV": 56, "1 eV": 41, "1.25 eV": 29, "1.5 eV": 37, "2 eV": 41, "3 eV": 16, "5 eV": 6.6}, "colour_CIELAB": {"L*": 85, "a*": -3, "b*": 2, "C*": 3}, "sunlight_absorbed_by_an_opaque_piece_percent": 37, "daylight_through_a_10_nm_film_percent": 11, "width_of_hyperbolic_range_eV": 0.0, "absorption_of_a_small_sphere_in_water_um2_per_um3": {"400 to 700 nm": 10, "700 to 1350 nm": 3.6}, "mean_interband_ε2_from_800_to_2500_nm": 45}, "structure": {"cell": {"a": 8.09, "b": 3.383, "c": 5.216, "beta": 108.4}, "sites": [["V", "2a", 0, 0, 0], ["Ni", "4i", 0.3328, 0, 0.1574], ["Ni", "4i", 0.3381, 0, 0.673], ["Ga", "2c", 0, 0, 0.5]], "relaxed_in": "r²SCAN", "starting_structure": "a calculated one from the Alexandria database"}, "ground_state": {"method": "r²SCAN", "program": "dft", "energy_above_hull_meV_per_atom": 47, "magnetic_order": "none"}, "notes_on_the_results": {"notes": ["The free electrons' plasma energy is 3.39 eV (4.0 along b, 3.5 at 41° from c and 2.5 at 22° from a). The plasmon is given for light polarised in the direction in which the crystal conducts best. That polarisation's ε₁ first rises through zero at 1.02 eV, but with an ε₂ of 37 that is too damped to count as a plasmon. The lowest zero that is sharp, or has little loss, is the plasmon at 15.38 eV.", "Up to 8 eV, the mean ε₂ of the transitions between bands has local peaks of 41 at 2.0 eV and 7.4 at 6.5 eV. For light polarised in the direction in which the crystal conducts best, the ε₂ of the transitions between bands is already over 1 at 0.3 eV, the lowest energy that is looked at, so no onset is given. A clear window, in which it stays under 1 just above the plasmon, is looked for only where the plasmon lies under 5 eV.", "At 633 nm, by axis, ε is −0.61 + 37i at 7° from c, 7.3 + 44i along b and 9.1 + 42i nearly perpendicular to the bc plane.", "The absorption of a small sphere of it in water has no strong, clear peak between 0.5 and 5 eV, but rises to 79 μm² per μm³ by 5 eV. The sphere's plasmon needs ε₁ near −3.5 and a small ε₂.", "From 0.3 eV, the lowest energy that is looked at, to 1.23 eV, ε₁ is negative for one polarisation and positive for another, and that is the widest of several such stretches. But to count as hyperbolic it has to be larger in size than ε₂ in both, and no such range is 0.05 eV wide. Within that stretch it comes nearest at 0.56 eV, where ε is −34 + 73i along b and 32 + 55i at 4° from a."]}, "run_times": {"this_property": ["r²SCAN single point with independent-particle optics (6 atoms, 972 k-points, 98 bands, k·p interpolation between the k-points): 1.9 min on 4 vCPUs (AMD EPYC)."]}}